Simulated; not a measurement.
{"what": "The least recoil energy that knocks Br off a surface, as in sputtering and in the ion step of plasma atomic layer etching", "surface": "Si(100)-(2×1), with one H on each dimer atom, then modified (H replaced by Br: 2 in the cell, or 1.7 per nm²)", "kick": "It's given to the Br atom, along the outward normal.", "series": "Other records change the material, its ending, the modifier, its coverage, the kicked atoms or the angle.", "method": "Born–Oppenheimer molecular dynamics in plane-wave PAW DFT, with r²SCAN in VASP, a cutoff of 400 eV and no dipole correction. It has a shifted 2×2 mesh, Gaussian smearing of 0.08 eV, whose free energy it follows, and the PAW files Br, H and Si.", "search": "The kicked atoms are given one common velocity, and the rest start still, at 0 K. Velocity Verlet moves them on VASP's forces, with no thermostat and a time step that keeps each move under about 0.1 Å. As bonds stretch, the electrons are solved again from spin-polarised starts, and a lower state is taken. A trial near the threshold then goes back to about where that state became the lower. The energy that it still gains is added to the outward motion of the kicked atoms and their ligands. A trial ends once the leading atom has turned back, or has come clear, with whatever it carries, by 2.5 Å more than the covalent radii's sum and at least 4 Å, or by 0.8 Å less once it's over the whole slab and pulled by under 0.2 eV/Å. One that does neither in 1.6 ps or 700 steps, or that nears the slab's next image, counts as not leaving. One that is clear counts as leaving if it has energy to spare. That is its kinetic energy along the normal, less the binding that remains and the numerical drift of the total energy, of which a hot molecule, or one with atoms that weren't kicked, is charged only its rise's share. The binding comes from the slab and the fragment calculated apart, each neutral and as it stands. Kicks are tried until one that takes it off and one that doesn't lie within 6%. That assumes that a stronger kick never does less, which can fail where the atom runs into others or can take them with it. Where that seemed likely, a weaker kick was tried too.", "limits": "This is one site and one direction, and counts only the first flight. What leaves is taken to be neutral, and the electrons stay in their lowest state that was found. Their total spin is free to change, which a real flight may be too quick for, and would then cost more. There are no vibrations, which would spread the threshold, and no spin–orbit coupling, which would lower it for a heavy open-shell atom. It isn't the ion energy at which sputtering begins, since an ion passes on only part of its energy, and that has to be turned outwards.", "check_against_measurements": "Three thresholds in r²SCAN were checked against electron-beam damage. A threshold's largest part is the energy to free an atom, which was checked by 24 elements' cohesive energies, without zero-point or spin–orbit terms. In r²SCAN those are a mean of 0.36 eV (6%) off, and the differences between elements 0.51 eV (25%), of which 94% have the right sign. The three thresholds meet the marks that were set beforehand, but those differences miss theirs, of 20%, so a comparison between elemental solids is rough. Its bonds to other elements weren't checked.", "slab": "Br₂H₂₂Si₅₆, over 118 Å². The slab was cut from the bulk crystal, with 7 atomic layers and an H-capped back. The lowest 2 layers and their H are held. Of the surface before its modification: This is the flat monohydride, whereas a wafer that was last cleaned in HF is rougher and richer in H. The modified layer is the lowest, in r²SCAN+rVV10 in our DFT code, of those that learned potentials proposed after 5,188 trial structures. A plasma leaves a layer that is less ordered, and often thicker. Its lattice is r²SCAN+rVV10's, from our DFT code. Its free atoms were relaxed in r²SCAN in VASP, to a largest force of 0.03 eV/Å.", "threshold_in_r²SCAN": {"eV": 4.82, "between_eV": [4.689, 4.947], "found": "where the spare energy vanishes, by interpolation", "the_Br_leaves_just_above_it_as": "Br", "ratio_to_the_frozen_removal_energy": 1.32}, "the_kicked_atoms": {"about": "In r²SCAN, before the kick. Bonds are judged by distance, up to 1.25 times the covalent radii's sum, but none is counted between a compound's cations, and only one for an H on a non-metal. Bader's charges scatter by about 0.1 e between like atoms, and divide a bond between the host's own atoms unreliably.", "kicked_mass_Da": 79.9, "depth_of_the_Br_under_the_highest_atom_Å": 0.0, "bonds_to_the_rest_Å": {"Br–Si": [2.25]}, "Bader_charges_e": {"the_kicked_Br": -0.67, "mean_of_the_atoms_that_hold_it": {"Si": 0.47}}, "the_slab's_gap_on_these_k_points_eV": 1.68}, "frozen_removal_energy": {"about": "The energy to take the kicked atoms far away with every atom frozen, theirs and the slab's, as single points on the r²SCAN structure. The slab and the free atoms are each neutral, and each the lowest that a few starting spins led to. The other methods start from r²SCAN's electronic states, and only rVV10 has long-range dispersion. Nothing relaxes, so it's more than a desorption energy.", "eV": {"r²SCAN": 3.66, "r²SCAN+rVV10": 3.78, "PBEsol": 3.86, "RPBE": 3.35, "HSE06": 3.62}, "the_methods": "agree that it costs energy", "spread_eV": 0.51, "spread_%_of_r²SCAN's": 13.8, "moments_in_r²SCAN_μB": {"free Br": 1, "the slab that is left": 1.0}}, "trials_in_r²SCAN": [{"kick_eV": 4.689, "outcome": "Br comes clear, but would fall back", "after_fs": 155, "steps_calculated": 71, "highest_rise_Å": 2.83, "kinetic_energy_along_the_normal_eV": 0.36, "binding_that_remains_eV": 0.49, "spare_eV": -0.18, "gained_by_changes_of_spin_state_eV": 0.01, "drift_of_the_total_energy_%_of_the_kick": 0.9}, {"kick_eV": 4.947, "outcome": "Br leaves", "after_fs": 139, "steps_calculated": 64, "highest_rise_Å": 2.89, "kinetic_energy_along_the_normal_eV": 0.65, "binding_that_remains_eV": 0.44, "spare_eV": 0.17, "gained_by_changes_of_spin_state_eV": 0.01, "drift_of_the_total_energy_%_of_the_kick": 0.8}, {"kick_eV": 5.425, "outcome": "Br leaves", "after_fs": 124, "steps_calculated": 57, "highest_rise_Å": 2.99, "kinetic_energy_along_the_normal_eV": 1.21, "binding_that_remains_eV": 0.37, "spare_eV": 0.81, "gained_by_changes_of_spin_state_eV": 0.02, "drift_of_the_total_energy_%_of_the_kick": 0.8}], "the_slowest_flight_that_left": {"about": "In r²SCAN, after the kick of 4.947 eV. The rise, the kinetic energy and the pull are along the normal, for the centre of mass of the kicked atoms with any ligands that hung on them, less any that have broken away. Their moment is that within the PAW spheres, which hold only part of it.", "columns": ["fs", "rise_Å", "kinetic_energy_eV", "the_cell's_potential_energy_eV", "pull_back_eV_per_Å", "moment_μB"], "rows": [[16.19, 0.54, 4.13, 0.75, 2.17, 0.0], [33.79, 1.06, 3.0, 1.7, 2.14, 0.0], [53.59, 1.54, 2.02, 2.62, 1.88, 0.0], [77.79, 2.01, 1.23, 3.41, 1.42, 0.0], [110.79, 2.52, 0.79, 3.79, 0.52, 0.42]], "hardest_pull_eV_per_Å": 2.23, "at_a_rise_of_Å": 0.74, "as_Br_comes_clear": {"angle_from_the_normal_deg": 19, "kinetic_energy_of_its_sideways_motion_eV": 0.08, "kinetic_energy_of_the_slab_eV": 0.39, "largest_move_of_an_atom_of_the_slab_Å": 0.35}}, "least_energy_of_a_particle_that_could_give_the_kick": {"about": "By the kinematics of one elastic head-on collision, from the r²SCAN threshold. They hold only for one direct hit from behind the atom, as by an electron that has crossed a thin foil, and aren't thresholds for a plasma's ions.", "an_ion_eV": {"He": 26.5, "Ne": 7.49, "Ar": 5.42, "Kr": 4.82, "Xe": 5.12}, "an_electron_keV": 153.0}, "tests_of_the_method": {"The frozen removal energy in r²SCAN on a Γ-centred 3×3 mesh": {"eV": 3.66, "difference_eV": 0.0, "difference_%": 0.0}}, "structure": {"about": "In Å, with atoms counted from 0.", "cell": [[10.872, 0.0, 0.0], [0.0, 10.872, 0.0], [0.0, 0.0, 25.0]], "symbols": ["Si", "Si", "Si", "Si", "Si", "Si", "Si", "Si", "Si", "Si", "Si", "Si", "Si", "Si", "Si", "Si", "H", "H", "H", "H", "H", "H", "H", "H", "H", "H", "H", "H", "H", "H", "H", "H", "Si", "Si", "Si", "Si", "Si", "Si", "Si", "Si", "Si", "Si", "Si", "Si", "Si", "Si", "Si", "Si", "Si", "Si", "Si", "Si", "Si", "Si", "Si", "Si", "Si", "Si", "Si", "Si", "Si", "Si", "Si", "Si", "Si", "Si", "Si", "Si", "Si", "Si", "Si", "Si", "H", "Br", "H", "H", "H", "H", "H", "Br"], "positions": [[5.436, 5.436, 2.928], [8.154, 8.154, 2.928], [5.436, 0.0, 2.928], [8.154, 2.718, 2.928], [0.0, 5.436, 2.928], [2.718, 8.154, 2.928], [0.0, 0.0, 2.928], [2.718, 2.718, 2.928], [9.513, 6.795, 4.287], [1.359, 9.513, 4.287], [9.513, 1.359, 4.287], [1.359, 4.077, 4.287], [4.077, 6.795, 4.287], [6.795, 9.513, 4.287], [4.077, 1.359, 4.287], [6.795, 4.077, 4.287], [4.63, 4.63, 2.006], [6.242, 6.242, 2.006], [7.348, 7.348, 2.006], [8.959, 8.959, 2.006], [4.632, 10.068, 2.0], [6.239, 0.804, 2.0], [7.35, 1.914, 2.0], [8.957, 3.522, 2.0], [0.804, 6.239, 2.0], [10.068, 4.632, 2.0], [3.522, 8.957, 2.0], [1.914, 7.35, 2.0], [0.806, 0.806, 2.006], [10.066, 10.066, 2.006], [1.912, 1.912, 2.006], [3.524, 3.524, 2.006], [8.176, 5.414, 5.641], [0.024, 8.13, 5.643], [8.13, 0.023, 5.644], [10.849, 2.741, 5.644], [2.694, 5.459, 5.644], [5.413, 8.177, 5.644], [2.74, 10.85, 5.641], [5.46, 2.694, 5.643], [1.359, 6.795, 7.085], [4.075, 9.515, 7.081], [1.36, 1.358, 6.917], [4.078, 4.076, 6.915], [6.795, 6.794, 6.917], [9.513, 9.512, 6.916], [6.794, 1.359, 7.085], [9.51, 4.079, 7.081], [-0.005, 5.437, 8.483], [2.716, 8.159, 8.483], [0.003, -0.006, 8.232], [2.723, 2.714, 8.232], [5.439, 5.43, 8.232], [8.159, 8.15, 8.232], [5.431, 0.001, 8.483], [8.152, 2.723, 8.483], [4.162, 6.729, 9.714], [6.859, 9.426, 9.714], [3.999, 1.434, 9.732], [6.719, 4.154, 9.732], [9.435, 6.869, 9.732], [1.283, 9.59, 9.732], [9.597, 1.294, 9.714], [1.423, 3.991, 9.714], [3.227, 4.926, 10.899], [5.943, 7.645, 10.956], [2.211, 0.506, 10.954], [4.932, 3.22, 10.95], [7.647, 5.942, 10.954], [10.368, 8.656, 10.95], [8.663, 10.361, 10.899], [0.507, 2.209, 10.956], [0.118, 2.597, 12.34], [2.615, 5.535, 12.98], [10.715, 8.307, 12.355], [8.028, 5.561, 12.344], [5.278, 2.872, 12.356], [5.554, 8.033, 12.34], [2.592, 0.126, 12.344], [8.051, 10.97, 12.98]], "held_atoms": [0, 1, 2, 3, 4, 5, 6, 7, 8, 9, 10, 11, 12, 13, 14, 15, 16, 17, 18, 19, 20, 21, 22, 23, 24, 25, 26, 27, 28, 29, 30, 31], "kicked_atoms": [73], "direction_of_the_kick": [0, 0, 1], "moves_of_over_0.2_Å_by_the_end_of_the_trial_at_4.947_eV": {"Si 51": [-0.02, 0.13, 0.25], "Si 52": [-0.13, 0.02, 0.25], "Si 56": [-0.05, 0.05, 0.29], "Si 63": [-0.05, 0.05, 0.3], "Si 64": [0.09, -0.09, 0.19], "Si 67": [0.1, -0.1, 0.32], "Br 73": [0.31, -0.31, 2.89], "H 76": [0.09, -0.09, 0.32]}}, "run_times": ["r²SCAN relaxation in VASP (80 atoms): 266 s on 32 vCPUs (AMD EPYC).", "single point in VASP (r²SCAN), 7 runs (79 to 80 atoms): 73 to 364 s each on 32 vCPUs (AMD EPYC, Intel Xeon).", "single points of a free atom or molecule in VASP, in several spin states (r²SCAN) (1 atoms): 54 s on 16 vCPUs (AMD EPYC).", "a leg of a r²SCAN trajectory in VASP, 3 runs (80 atoms): 2,561 to 2,956 s each on 32 vCPUs (AMD EPYC, Intel Xeon).", "single points in VASP (r²SCAN, r²SCAN+rVV10, PBEsol, RPBE), 2 runs (79 to 80 atoms): 124 to 215 s each on 32 vCPUs (AMD EPYC).", "single points of a free atom or molecule in VASP, in several spin states (r²SCAN, r²SCAN+rVV10, PBEsol, RPBE) (1 atoms): 83 s on 16 vCPUs (AMD EPYC).", "r²SCAN single point in VASP, with Bader's charges by critic2 (80 atoms): 96 s on 32 vCPUs (Intel Xeon).", "single points in VASP (r²SCAN, HSE06), 2 runs (79 to 80 atoms): 871 to 1,085 s each on 32 vCPUs (AMD EPYC).", "single points of a free atom or molecule in VASP, in several spin states (r²SCAN, HSE06) (1 atoms): 62 s on 16 vCPUs (Intel Xeon)."]}